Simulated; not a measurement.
{"subject": "Diffusion of one Ni adatom on bare WC(0001), ending in W", "series": ["Adatoms on bare WC(0001), ending in W, in which the adatom changes", "Ni adatoms on bare faces of compounds and semiconductors, in which the substrate changes"], "substrate": "The cell has W₄₈C₃₆ and one adatom, in 10.07 × 10.07 Å at 120°, and is 24.0 Å high. The slab was cut from the bulk crystal, with 7 atomic layers, and W outermost on both sides. The lowest 3 are held at the bulk's places. Its lattice constants are r²SCAN+rVV10's. The clean slab was relaxed in each semilocal method, also from one random shake, which found nothing lower by over 0.02 eV.", "method": {"r²SCAN+rVV10": "Plane-wave PAW in the DFT code, with a cutoff of 510 eV (the middle of a smooth one), 3 × 3 k-points centred on Γ, Gaussian smearing of 0.15 eV extrapolated to zero, and a dipole correction. Spin is collinear, with a free moment. Each site and saddle is converged to 0.03 eV/Å on DFT's own forces, and each saddle's DFT curvature along its path is negative or nearly zero, unless a doubt says otherwise. Forces had an SCF tolerance of 1e-6 eV an atom, which is looser than the default. Each energy had the default, and the program's search for lower electronic states.", "rev-vdW-DF2": "Converged in the same way in the same cell, with a cutoff of 420 eV. Its points began at r²SCAN+rVV10's, and it had no search of its own for other sites or paths.", "RPBE": "Converged in the same way in the same cell, with a cutoff of 420 eV. Its points began at r²SCAN+rVV10's, and it had no search of its own for other sites or paths.", "search": "The learned potential PET-OMat-S v1.0.0, corrected to this case's 13 r²SCAN+rVV10 points, proposed the structures. From 6 unlike places it found 2 sites and traced 2 paths between sites. Exchange with the surface's atoms isn't covered. Every energy here is DFT's, but which sites a saddle joins, and the stability of each point in other directions, rest on that corrected potential.", "left_out": "The energies have no zero-point or thermal part, and no spin–orbit coupling. The cell is neutral, and the surface has no defects but those named."}, "known_errors": ["Against 87 measured barriers on flat faces, mostly of metals, r²SCAN+rVV10's median error is 26% (0.08 eV), more often too high than too low, which misses our mark of 20%. Between cases that share an adatom or a substrate and differ by over 0.1 eV, it has the right order in 169 of 186 pairs, with a mean error of 47% of the mean difference. The measurements have errors too, and those of different laboratories sometimes differ severalfold. Only 9 of them aren't on metals (Ge(001), Si(001), TiO2(110), graphene), and there the median error is 31% (0.09 eV), or 26% in PBEsol.", "Against 26 measured adsorption energies of metal atoms, nearly all on metals, r²SCAN+rVV10's median error is 26% (0.53 eV; always guessing the measured median gives 15%), and it binds too strongly in 21. That misses our mark of 10%.", "A harder search from other starts, begun on another potential, was made for 19 random cases of this sort (4 slower ones, on the less symmetric faces above all, had not ended, and may do worse). It changed 1 of 18 barriers by over 0.03 eV (+0.12 eV), and 3 more had a value in only one of the searches. Rearranged structures are only met by chance, and it met one over 0.1 eV below the usual search's lowest in 4 of those cases. In one its lowest site was 0.1 eV (3%) lower.", "Thicker or wider slabs of this sort weren't tried with an adatom."], "meanings": "An adsorption energy is from the clean slab and the free atom, and is negative where the atom binds. A barrier for hopping is the highest saddle on the lowest route that was found from the adatom's lowest site to a copy of it, less that site's energy. A structure counts as rearranged, and not as a site, if an atom of the slab has left its place, or if the adatom lies over 2 Å below where it would touch the slab from above (by covalent radii).", "doubts": ["Some of these results are doubtful; see the notes after them."], "energies_eV": {"barrier for hopping, in the easiest direction": {"r²SCAN+rVV10": 0.376, "rev-vdW-DF2": 0.45, "RPBE": 0.42}, "adsorption energy": {"r²SCAN+rVV10": -4.547, "rev-vdW-DF2": -4.819, "RPBE": -4.109}}, "agreement_between_methods": ["The barrier for hopping spans 0.074 eV among these 3 methods, or 18% of their mean size.", "The adsorption energy spans 0.710 eV among these 3 methods, or 16% of their mean size.", "They agree on the sign of each energy that more than one of them gives."], "rates_per_second": {"about": "At 25, 100, 250 and 400 °C, for crossing one copy of that saddle from the site that its barrier counts from, by transition-state theory with no tunnelling or recrossing. Every method takes r²SCAN+rVV10's prefactors, which treat the adatom alone, on a held slab, as a quantum harmonic oscillator. The prefactors haven't been checked against measurements, and an error of 0.1 eV in a barrier changes a rate 49-fold at 25 °C and 5.6-fold at 400 °C.", "hopping, in the easiest direction": {"prefactor": "3.8e12, 3.8e12, 3.7e12, 3.7e12 (from vibrations of 3.8, 3.8 and 7.3 THz at the site, and 4.3 and 6.6 THz across the saddle)", "r²SCAN+rVV10": "1.7e6, 3.1e7, 8.9e8, 5.7e9", "rev-vdW-DF2": "9.4e4, 3.1e6, 1.7e8, 1.6e9", "RPBE": "3.0e5, 8.0e6, 3.4e8, 2.7e9", "fastest_over_slowest": "18, 10, 5.2, 3.6"}}, "routes_in_r²SCAN+rVV10": {"barrier for hopping, in the easiest direction": "Routes of this height span the whole plane. On the corrected potential one of them has 2 moves, of 1.7 and 1.7 Å, and advances by (2.5, 1.4) Å."}, "sites_and_saddles_in_r²SCAN+rVV10": {"lowest site": {"nearest_neighbours_A": "3 W at 2.44", "height_over_the_clean_slab's_outermost_atom_A": 1.76, "most_displaced_atom_of_the_slab": "W, by 0.04 Å", "adatom's_Bader_charge_e": -0.37, "adatom's_Hirshfeld_moment_muB": 0.0, "change_in_the_work_function_eV": -0.48, "atoms_around_the_adatom_A": "Ni 0.00 0.00 0.00; W 0.85 1.48 -1.74; W 0.85 -1.48 -1.74; W -1.71 0.00 -1.74; C 0.00 0.00 -3.10; W 3.37 0.00 -1.76; W -1.68 2.92 -1.76; W -1.68 -2.92 -1.76"}, "saddle of the hop": {"energy_over_the_lowest_site_eV": 0.376, "nearest_neighbours_A": "2 W at 2.39", "height_over_the_clean_slab's_outermost_atom_A": 1.84, "most_displaced_atom_of_the_slab": "W, by 0.07 Å", "adatom's_Bader_charge_e": -0.33, "adatom's_Hirshfeld_moment_muB": 0.77, "cell's_moment_muB": 0.99, "change_in_the_work_function_eV": -0.62, "adatom's_rough_share_of_the_motion_along_the_path": 0.98, "atoms_around_the_adatom_A": "Ni 0.00 0.00 0.00; W -1.23 0.90 -1.84; W 1.40 -0.62 -1.84; W -1.18 -2.04 -1.81; W 1.34 2.32 -1.82; C 0.50 0.87 -3.17; C -2.02 -0.59 -3.19; C 0.50 -2.04 -3.19; W -3.71 -0.59 -1.85; W 1.35 -3.50 -1.85"}, "other site 1": {"energy_over_the_lowest_site_eV": 0.333, "nearest_neighbours_A": "2 W at 2.45, 1 W at 2.46", "height_over_the_clean_slab's_outermost_atom_A": 1.77, "most_displaced_atom_of_the_slab": "W, by 0.06 Å", "adatom's_Bader_charge_e": -0.43, "adatom's_Hirshfeld_moment_muB": 0.63, "cell's_moment_muB": 0.92, "change_in_the_work_function_eV": -0.45, "atoms_around_the_adatom_A": "Ni 0.00 0.00 0.00; W -0.87 1.49 -1.74; W 1.73 -0.01 -1.74; W -0.87 -1.50 -1.74; C 0.84 1.45 -3.10; C -1.68 0.00 -3.10; C 0.84 -1.46 -3.10; W 1.68 2.91 -1.76; W -3.37 0.00 -1.76; W 1.68 -2.92 -1.76"}}, "clean_surface": {"work_function_eV": {"r²SCAN+rVV10": 5.18, "rev-vdW-DF2": 5.11, "RPBE": 4.81}, "top_layer's_d_band_centre_from_the_Fermi_level_eV": {"r²SCAN+rVV10": {"W": 0.45}}}, "free_atom": {"moment_muB": {"r²SCAN+rVV10": 2.0, "rev-vdW-DF2": 2.0, "RPBE": 2.0}}, "notes_on_the_results": {"doubts": ["For the free atom, the program warned in rev-vdW-DF2 of unfinished search."]}, "run_times": ["r²SCAN+rVV10 relaxation of a clean slab (84 atoms): 477 s on 16 vCPUs (Intel Xeon).", "search for sites and paths on the learned potential PET-OMat-S v1.0.0 (85 atoms): 56 s on 8 vCPUs (Intel Xeon).", "r²SCAN+rVV10 single points that steer the search in the DFT code, 3 runs (85 atoms): 15 to 17 s each on one H100.", "search for sites and paths on the learned potential PET-OMat-S v1.0.0, corrected to the DFT points so far, 2 runs (85 atoms): 87 to 121 s each on 8 vCPUs (Intel Xeon).", "r²SCAN+rVV10 points that settle a minimum, and its search for lower states, in the DFT code, 2 runs (85 atoms): 55 to 58 s each on one H100.", "r²SCAN+rVV10 points that settle a saddle, and its search for lower states, in the DFT code (85 atoms): 54 s on one H100.", "r²SCAN+rVV10 single point of a clean slab, with the search for lower states, in the DFT code (84 atoms): 702 s on 16 vCPUs (AMD EPYC 9755).", "r²SCAN+rVV10 states of a free atom in the DFT code (1 atoms): 150 s on 8 vCPUs (AMD EPYC).", "r²SCAN+rVV10 single points for the adatom's vibrations in the DFT code, 2 runs (85 atoms): 21 to 36 s each on one H100.", "rev-vdW-DF2 relaxation of a clean slab, 2 runs (84 atoms): 36 to 369 s each on 16 vCPUs (AMD EPYC).", "rev-vdW-DF2 single point of a clean slab, with the search for lower states, in the DFT code (84 atoms): 295 s on 16 vCPUs (AMD EPYC).", "rev-vdW-DF2 states of a free atom in the DFT code (1 atoms): 288 s on 8 vCPUs (AMD EPYC).", "rev-vdW-DF2 points that settle a minimum, and its search for lower states, in the DFT code (85 atoms): 27 s on one H100.", "rev-vdW-DF2 points that settle a saddle, and its search for lower states, in the DFT code (85 atoms): 63 s on one H100.", "RPBE relaxation of a clean slab, 2 runs (84 atoms): 22 to 275 s each on 16 vCPUs (AMD EPYC).", "RPBE single point of a clean slab, with the search for lower states, in the DFT code (84 atoms): 259 s on 16 vCPUs (AMD EPYC).", "RPBE states of a free atom in the DFT code (1 atoms): 18 s on 8 vCPUs (AMD EPYC).", "RPBE points that settle a minimum, and its search for lower states, in the DFT code (85 atoms): 42 s on one H100.", "RPBE points that settle a saddle, and its search for lower states, in the DFT code (85 atoms): 62 s on one H100."]}